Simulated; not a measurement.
{"material": "amorphous Zr₀.₈Ga₀.₂O₁.₉ on 4H-SiC", "family": "amorphous insulators on GaN and silicon carbide", "design": {"channel": "4H-SiC", "host": "Zr", "guest": "Ga", "share": 0.2, "nitrogen": 0}, "what": "one cell of amorphous Zr₀.₈Ga₀.₂O₁.₉", "formula": "Ga8Zr32O76", "method": "Quenched from the melt with the learned potential PET-MAD, which also gave the vibrations, and relaxed with its cell in r²SCAN (our DFT code). The gap with vibrations is from one snapshot, so its difference from the gap at rest is noisy. A gap is at Γ. It passes over one filled level for every 20 anions, and up to as many empty ones that are spread over fewer than ten atoms. The optical permittivity is from r²SCAN in VASP.", "check_against_measurements": {"summary": "Barriers for holes were compared with 18 photoemission values from three groups, mostly of simple oxides on GaN. A change of insulator within one group's values was 0.63 eV off, against 1.03 eV for predicting no change, but among the metal oxides alone it was hardly better than predicting no change. Barriers for electrons failed the same check (1.6 eV off, no better than no change), and oxynitrides, the interface's own dipole and the other properties are unchecked.", "properties": {"barrier for holes": {"bar": "missed, with an error in a change of 0.63 eV, where 0.5 was allowed and predicting no change gives 1.03", "least_change_taken_as_resolved": "0.65 eV"}}, "failed": {"barrier for electrons": "an error in a change of 1.63 eV, against a bar of 0.50 and 1.60 for predicting no change"}}, "known_limit": "Against 12 measured cases on GaN and SiC, ten of this method's conduction edges were within about 0.8 eV, as often high as low. MgO's was about 3 eV too low, and that of an oxide of Al and Ti 1.5 eV too high. So a change in the barrier for electrons between insulators was no better than predicting none.", "caveats": ["By our own rule, a cell is partly crystallised if its cations' strongest Bragg peak is over half a perfect crystal's. Glassy ones have 0.15 to 0.4 of it, and some lie between.", "The hybrid's gaps of these glasses can miss those of real films by about 2 eV either way. Silica's is 9.9 eV against a measured 8.9 (Afanas'ev and Stesmans, 2000), and MgO's barriers on GaN are 2.3 eV for holes and 0.1 for electrons, against a measured 1.2 and 2.8 (Supardan and colleagues, 2019)."], "quench_ps": 13.8, "partly_crystallised": false, "density_g_cm3": 4.918, "optical_permittivity_zz": 4.133, "gap_ev": {"r2scan": 4.17, "hse06": 4.932, "dielectric_dependent_pbe0": 5.622, "dielectric_dependent_pbe0_with_vibrations": 5.337}, "cations": {"Ga": {"anions_around": 4.5, "median_bond_angstrom": 1.898}, "Zr": {"anions_around": 6.406, "median_bond_angstrom": 2.135}}, "largest_force_left_ev_angstrom": 0.01, "structure_from_learned_potential": {"lattice_angstrom": [[11.691, 0.0, 0.0], [0.0, 11.691, 0.0], [0.0, 0.0, 11.691]], "sites_fractional": [["O", 0.7526, 0.6309, 0.0848], ["Ga", 0.463, 0.1709, 0.3119], ["O", 0.735, 0.9487, 0.37], ["O", 0.5567, 0.3924, 0.9688], ["Zr", 0.9601, 0.419, 0.6106], ["O", 0.9336, 0.6322, 0.7927], ["Zr", 0.1561, 0.926, 0.6557], ["O", 0.2139, 0.3588, 0.1553], ["Zr", 0.1127, 0.3608, 0.3021], ["O", 0.3318, 0.9042, 0.9495], ["O", 0.5222, 0.2087, 0.4507], ["Zr", 0.4859, 0.2537, 0.6194], ["O", 0.0155, 0.6304, 0.0712], ["Zr", 0.8569, 0.6777, 0.6321], ["O", 0.4019, 0.8122, 0.5681], ["O", 0.2403, 0.1046, 0.9346], ["Zr", 0.7709, 0.8003, 0.0977], ["Zr", 0.6728, 0.4761, 0.6961], ["O", 0.1251, 0.5436, 0.885], ["Zr", 0.8997, 0.896, 0.3628], ["O", 0.9984, 0.9938, 0.6995], ["O", 0.7831, 0.1979, 0.1244], ["O", 0.6645, 0.178, 0.9193], ["O", 0.4905, 0.5341, 0.1819], ["O", 0.5123, 0.9979, 0.8334], ["Zr", 0.698, 0.0554, 0.2204], ["O", 0.4903, 0.0736, 0.6001], ["O", 0.5964, 0.3125, 0.7564], ["Zr", 0.2533, 0.4604, 0.5159], ["O", 0.3248, 0.917, 0.3199], ["O", 0.4017, 0.2022, 0.7759], ["Zr", 0.947, 0.8969, 0.8538], ["O", 0.8942, 0.0546, 0.2511], ["O", 0.67, 0.8222, 0.9372], ["O", 0.1747, 0.7634, 0.6012], ["O", 0.3064, 0.9743, 0.7204], ["O", 0.6403, 0.8623, 0.1905], ["Zr", 0.3905, 0.6493, 0.674], ["Zr", 0.1939, 0.0307, 0.3143], ["O", 0.7259, 0.1424, 0.6157], ["O", 0.0921, 0.399, 0.481], ["Zr", 0.6101, 0.256, 0.0675], ["Zr", 0.8806, 0.5993, 0.9511], ["O", 0.9143, 0.3282, 0.3151], ["Ga", 0.1908, 0.9656, 0.0084], ["Ga", 0.622, 0.6992, 0.8434], ["Zr", 0.9288, 0.1703, 0.386], ["O", 0.8118, 0.5121, 0.5805], ["O", 0.1957, 0.6996, 0.3081], ["O", 0.8919, 0.7787, 0.9672], ["O", 0.5341, 0.0193, 0.3232], ["Ga", 0.2061, 0.4194, 0.8116], ["O", 0.4324, 0.7222, 0.3516], ["O", 0.1704, 0.8165, 0.0643], ["Zr", 0.9331, 0.1037, 0.0696], ["Ga", 0.4504, 0.3173, 0.8754], ["O", 0.0911, 0.8206, 0.8012], ["O", 0.0253, 0.4662, 0.2028], ["O", 0.0622, 0.3616, 0.7455], ["O", 0.7086, 0.5594, 0.885], ["Ga", 0.7364, 0.2744, 0.5074], ["Zr", 0.1151, 0.6524, 0.7465], ["O", 0.0299, 0.9941, 0.9729], ["Zr", 0.8746, 0.3587, 0.1521], ["Zr", 0.2757, 0.7868, 0.4473], ["O", 0.6534, 0.9239, 0.5964], ["O", 0.3207, 0.1632, 0.2569], ["O", 0.7962, 0.9798, 0.0605], ["O", 0.9036, 0.1979, 0.9059], ["O", 0.1924, 0.9563, 0.4887], ["O", 0.6291, 0.3715, 0.5539], ["O", 0.3255, 0.6163, 0.5081], ["O", 0.2883, 0.693, 0.8108], ["Zr", 0.2616, 0.2115, 0.0774], ["Zr", 0.1258, 0.4849, 0.0537], ["O", 0.0717, 0.9037, 0.2932], ["O", 0.8445, 0.8274, 0.7283], ["O", 0.2304, 0.5226, 0.6809], ["O", 0.5065, 0.5301, 0.6851], ["O", 0.4226, 0.2316, 0.0238], ["Zr", 0.6517, 0.9962, 0.9341], ["O", 0.0078, 0.2433, 0.1232], ["Zr", 0.476, 0.852, 0.2546], ["Ga", 0.0007, 0.3169, 0.8875], ["O", 0.5019, 0.6542, 0.9573], ["Zr", 0.8316, 0.966, 0.6286], ["O", 0.1005, 0.1824, 0.3532], ["Zr", 0.4878, 0.916, 0.6745], ["O", 0.2542, 0.5992, 0.0925], ["O", 0.017, 0.5887, 0.6072], ["O", 0.9253, 0.0271, 0.4859], ["O", 0.826, 0.3638, 0.7421], ["Zr", 0.3378, 0.7353, 0.9758], ["O", 0.7105, 0.4041, 0.1195], ["O", 0.3493, 0.3342, 0.5644], ["Zr", 0.6005, 0.5364, 0.0492], ["O", 0.5853, 0.2165, 0.2293], ["O", 0.7399, 0.1658, 0.3893], ["O", 0.3481, 0.43, 0.8638], ["O", 0.6987, 0.6563, 0.697], ["Zr", 0.7585, 0.2101, 0.784], ["O", 0.1733, 0.0605, 0.1401], ["O", 0.4011, 0.7599, 0.139], ["Ga", 0.3612, 0.0597, 0.8448], ["O", 0.5061, 0.7633, 0.7559], ["O", 0.5881, 0.0583, 0.0818], ["Zr", 0.6209, 0.0525, 0.4778], ["O", 0.8931, 0.2772, 0.5295], ["O", 0.8994, 0.7865, 0.2222], ["O", 0.7893, 0.0243, 0.805], ["Zr", 0.3495, 0.6, 0.2437], ["O", 0.9377, 0.4311, 0.9886], ["O", 0.1493, 0.3269, 0.9499], ["Zr", 0.0801, 0.7487, 0.1852], ["O", 0.8766, 0.8086, 0.5119], ["O", 0.2595, 0.4662, 0.3384]]}, "structure_after_r2scan": {"lattice_angstrom": [[11.247, 0.099, 0.098], [0.099, 11.896, -0.044], [0.098, -0.044, 11.845]], "sites_fractional": [["O", 0.7555, 0.6349, 0.0777], ["Ga", 0.4556, 0.1732, 0.3097], ["O", 0.7282, 0.9528, 0.377], ["O", 0.5628, 0.3914, 0.9716], ["Zr", 0.9584, 0.4197, 0.6132], ["O", 0.9294, 0.6253, 0.7834], ["Zr", 0.1486, 0.9259, 0.6588], ["O", 0.2229, 0.3574, 0.1586], ["Zr", 0.1178, 0.357, 0.3063], ["O", 0.3416, 0.889, 0.9627], ["O", 0.5038, 0.207, 0.4517], ["Zr", 0.4743, 0.261, 0.6197], ["O", 0.0132, 0.6201, 0.0816], ["Zr", 0.8555, 0.676, 0.6273], ["O", 0.4022, 0.8196, 0.5724], ["O", 0.2464, 0.0972, 0.9454], ["Zr", 0.7793, 0.8002, 0.0856], ["Zr", 0.6693, 0.4765, 0.7005], ["O", 0.1157, 0.5514, 0.8921], ["Zr", 0.8961, 0.8892, 0.3606], ["O", 0.9887, 0.9987, 0.6993], ["O", 0.7922, 0.188, 0.1225], ["O", 0.6628, 0.1777, 0.9179], ["O", 0.4986, 0.5315, 0.1836], ["O", 0.5036, 0.0126, 0.8349], ["Zr", 0.696, 0.0624, 0.2278], ["O", 0.4814, 0.0813, 0.6093], ["O", 0.5852, 0.3163, 0.7602], ["Zr", 0.2447, 0.4766, 0.5179], ["O", 0.3276, 0.9142, 0.3183], ["O", 0.378, 0.2259, 0.7734], ["Zr", 0.9255, 0.9085, 0.8593], ["O", 0.8949, 0.0464, 0.2508], ["O", 0.6699, 0.8266, 0.9329], ["O", 0.1754, 0.7637, 0.6051], ["O", 0.2973, 0.9825, 0.7266], ["O", 0.6545, 0.8778, 0.1859], ["Zr", 0.3885, 0.6597, 0.6757], ["Zr", 0.1895, 0.0217, 0.3155], ["O", 0.7224, 0.1442, 0.6128], ["O", 0.087, 0.4007, 0.4779], ["Zr", 0.6108, 0.2552, 0.0669], ["Zr", 0.8916, 0.5925, 0.9454], ["O", 0.9233, 0.3089, 0.3048], ["Ga", 0.1977, 0.9564, 0.0088], ["Ga", 0.623, 0.7008, 0.8448], ["Zr", 0.9297, 0.1652, 0.3946], ["O", 0.8072, 0.5117, 0.5802], ["O", 0.2005, 0.6987, 0.3162], ["O", 0.903, 0.7685, 0.9567], ["O", 0.5298, 0.0258, 0.3228], ["Ga", 0.209, 0.4326, 0.8127], ["O", 0.4457, 0.7256, 0.3554], ["O", 0.1669, 0.8114, 0.0676], ["Zr", 0.9555, 0.0852, 0.0813], ["Ga", 0.4499, 0.3294, 0.8766], ["O", 0.0801, 0.8254, 0.7957], ["O", 0.0262, 0.4538, 0.2018], ["O", 0.0674, 0.369, 0.7467], ["O", 0.7154, 0.5542, 0.8831], ["Ga", 0.7321, 0.2733, 0.5112], ["Zr", 0.1119, 0.661, 0.7498], ["O", 0.0419, 0.9901, 0.9589], ["Zr", 0.8827, 0.3454, 0.1446], ["Zr", 0.2776, 0.7896, 0.4502], ["O", 0.646, 0.9279, 0.595], ["O", 0.315, 0.152, 0.2441], ["O", 0.8192, 0.9718, 0.0235], ["O", 0.9086, 0.1952, 0.8858], ["O", 0.1905, 0.9527, 0.4902], ["O", 0.6202, 0.3696, 0.5587], ["O", 0.3299, 0.6232, 0.5076], ["O", 0.285, 0.6975, 0.8175], ["Zr", 0.2545, 0.2088, 0.0793], ["Zr", 0.133, 0.4813, 0.0567], ["O", 0.0738, 0.892, 0.2997], ["O", 0.8469, 0.8246, 0.722], ["O", 0.2361, 0.534, 0.6863], ["O", 0.501, 0.5354, 0.6882], ["O", 0.4202, 0.2367, 0.0195], ["Zr", 0.6458, 0.9997, 0.9347], ["O", 0.0244, 0.2348, 0.0975], ["Zr", 0.4849, 0.8507, 0.2549], ["Ga", 0.0097, 0.3103, 0.8866], ["O", 0.5073, 0.651, 0.9575], ["Zr", 0.8286, 0.9581, 0.6227], ["O", 0.1065, 0.1778, 0.3585], ["Zr", 0.4823, 0.9214, 0.6812], ["O", 0.2516, 0.6005, 0.1078], ["O", 0.0224, 0.5859, 0.6015], ["O", 0.9289, 0.0183, 0.4816], ["O", 0.8218, 0.3596, 0.7332], ["Zr", 0.3382, 0.728, 0.9832], ["O", 0.7165, 0.3987, 0.1186], ["O", 0.3389, 0.3484, 0.5658], ["Zr", 0.6075, 0.5334, 0.0479], ["O", 0.5825, 0.221, 0.2295], ["O", 0.7352, 0.167, 0.3915], ["O", 0.3495, 0.4485, 0.8776], ["O", 0.6955, 0.6545, 0.7013], ["Zr", 0.7603, 0.2068, 0.7825], ["O", 0.149, 0.0492, 0.1417], ["O", 0.4113, 0.7537, 0.1455], ["Ga", 0.3542, 0.0858, 0.8317], ["O", 0.5038, 0.772, 0.7605], ["O", 0.5937, 0.0627, 0.0847], ["Zr", 0.6107, 0.0568, 0.4811], ["O", 0.8949, 0.2787, 0.5253], ["O", 0.9, 0.7876, 0.2163], ["O", 0.7769, 0.02, 0.7971], ["Zr", 0.3583, 0.6017, 0.2543], ["O", 0.9412, 0.4239, 0.9878], ["O", 0.1611, 0.3302, 0.9466], ["Zr", 0.0847, 0.7364, 0.1873], ["O", 0.8717, 0.8036, 0.5065], ["O", 0.2634, 0.4685, 0.3423]]}, "run_times": ["r²SCAN and HSE06 on the channel's crystal in our DFT code (8 atoms): 8 s on 16 vCPUs (Intel Xeon).", "melt, quench and vibrations of the glass with PET-MAD, 6 runs (116 atoms): 1,118 to 2,377 s each on 4 vCPUs (AMD EPYC, Intel Xeon).", "r²SCAN relaxation of the glass in our DFT code, 6 runs (116 atoms): 289 to 874 s each on 16 vCPUs (AMD EPYC, Intel Xeon).", "levels of the glass in our DFT code, once with HSE06 and twice with dielectric-dependent PBE0, 6 runs (116 atoms): 383 to 644 s each on 16 vCPUs (AMD EPYC, Intel Xeon).", "melt and quench of the insulator on the channel with PET-MAD, 10 runs (267 atoms): 562 to 1,664 s each on 16 vCPUs (AMD EPYC, Intel Xeon).", "r²SCAN relaxation of the stack in our DFT code, 10 runs (363 atoms): 187 to 596 s each on 16 vCPUs (AMD EPYC, Intel Xeon)."]}